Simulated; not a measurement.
{"formula": "C14H14CdN6O3S2", "space_group": "C2/c", "property": "band gap", "method": {"name": "HSE06, without phonons or spin–orbit coupling, but for the values that name the coupling", "program": "dft", "known_error": "In our tests on 150 semiconductors to which it gave 1 to 4 eV, HSE06 missed the measured gap by 0.3 eV on average, and was up to about 1 eV too narrow in ionic ones."}, "notes": ["HSE06's band edges were sought on its k-mesh, at points where the ground state's bands lie at or near their edges, and where its own levels pointed to a narrower gap. So a place that symmetry doesn't fix is usually taken from those bands, and is only rough.", "Coordinates of k are in the reciprocal axes of the conventional cell."], "structure": {"cell": {"a": 23.991, "b": 9.787, "c": 7.382, "beta": 94.31}, "sites": [["Cd", "4c", 0.25, 0.25, 0], ["C", "8f", 0.0548, 0.1322, 0.3857], ["C", "8f", 0.0738, 0.3736, 0.3104], ["C", "8f", 0.0898, 0.2371, 0.3022], ["C", "8f", 0.1064, 0.4725, 0.236], ["C", "8f", 0.1382, 0.2061, 0.2181], ["C", "8f", 0.154, 0.4327, 0.1554], ["C", "8f", 0.2156, 0.0742, 0.6163], ["O", "4e", 0, 0.6496, 0.25], ["O", "8f", 0.0142, 0.1692, 0.4693], ["N", "8f", 0.0673, 0, 0.3702], ["N", "8f", 0.1696, 0.3015, 0.1461], ["N", "8f", 0.2398, 0.0204, 0.0642], ["H", "8f", 0.0062, 0.2901, 0.6488], ["H", "8f", 0.0363, 0.4018, 0.3745], ["H", "8f", 0.0409, 0.0679, 0.9252], ["H", "8f", 0.094, 0.4213, 0.74], ["H", "8f", 0.0985, 0.0351, 0.7982], ["H", "8f", 0.1534, 0.1023, 0.2086], ["H", "8f", 0.181, 0.4939, 0.5956], ["S", "8f", 0.1809, 0.204, 0.6897]], "relaxed_in": "r²SCAN+rVV10", "starting_structure": "a measured one from the Crystallography Open Database"}, "values": {"band_gap_eV": 4.0, "gap_type": "direct", "valence_top_at": "near k = (0.62, 0, −0.38)", "conduction_bottom_at": "near k = (0.62, 0, −0.38)", "least_direct_gap_eV": 4.0, "band_gap_with_spin_orbit_eV": 3.99}, "ground_state": {"method": "r²SCAN+rVV10", "program": "dft", "energy_above_hull_meV_per_atom": 192, "band_gap_eV": 3.15, "magnetic_order": "none"}, "notes_on_the_results": {"notes": ["The valence bands are as high at a point near k = (0.11, 0.07, −0.38), to within 0.01 eV.", "The gap with spin–orbit coupling is HSE06's, less the 0.01 eV that the coupling takes from the gap in r²SCAN on this structure.", "The remaining notes are on the crystal's structure and ground state.", "Its volume ends 5% smaller than in the measured structure from which it began. The calculation leaves out thermal and zero-point expansion."]}, "run_times": {"this_property": ["HSE06 single point with band energies (80 atoms, 9 k-points, bands at 7 k-points): 46 s on 32 vCPUs (AMD EPYC).", "r²SCAN single point, 2 runs (80 atoms): 8 s (15 k-points) and 18 s (48 k-points) on 16 vCPUs (AMD EPYC).", "r²SCAN single point with band energies, 3 runs (80 atoms, 15 k-points): from 16 s (bands at 23 k-points) to 36 s (bands at 59 k-points) on 16 vCPUs (AMD EPYC), summing to 72 s.", "r²SCAN+SOC single point with band energies (80 atoms, 15 k-points, with a search for the band edges over many further k-points): 53 s on 16 vCPUs (AMD EPYC).", "Together these used 65 vCPU-minutes.", "Of these, the runs added for a study of the band edges with spin–orbit coupling (methods run: r²SCAN, r²SCAN+SOC) used 40 vCPU-minutes.", "A calculation may also rest on runs that weren't added for it."]}}